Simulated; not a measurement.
{"material": "amorphous Si₀.₉Al₀.₁O₁.₉₅ on InGaAs₂", "family": "amorphous insulators on silicon, germanium and other cubic channels", "design": {"channel": "InGaAs2", "host": "Si", "guest": "Al", "share": 0.1, "nitrogen": 0}, "what": "one periodic stack of amorphous Si₀.₉Al₀.₁O₁.₉₅ and InGaAs₂(001), with two interfaces", "formula": "Al6Ga24In24As40O119Si49", "method": "A stack is periodic, with two abrupt interfaces on InGaAs₂(001), and has no native oxide, interlayer, hydrogen or fixed charge. Both of the channel's faces end in Ga and In. The insulator has just enough extra anions to take the electrons of the faces' cut bonds. The channel is an unstrained, ordered cell of eight atoms, and not a random alloy. The insulator was melted and quenched between the faces by the learned potential PET-MAD, with every mass set to 25 u, under restraints that keep the channel whole, its back bonds free of anions, the anions apart and the film unpolarised. Then r²SCAN relaxed it for up to about eight steps at one k-point, with the channel's inner planes held, and lined up the two sides by the potentials at their atoms. The insulator's edges are medians over 6 cells of the glass alone, which PET-MAD quenched and r²SCAN relaxed. They are from PBE0 with 1/ε∞ of exact exchange, in one snapshot of PET-MAD's zero-point and 300 K vibrations. The channel's edges are HSE06's at r²SCAN's lattice, with the valence edge raised as spin–orbit coupling raises r²SCAN's. The code is our DFT code, but for the channel's lattice and spin–orbit shift and the glass's ε∞, which are VASP's.", "check_against_measurements": {"summary": "This method failed its check, against internal photoemission from one group on 12 channels and photoemission from seven groups on silicon. Between channels, a change in the insulator's conduction edge over the channel's valence edge was 0.68 eV off (root mean square), where 0.5 was allowed and predicting no change gives 0.70. A change of insulator was 0.69 eV off for electrons, against 0.64, and 0.87 for holes, against 0.92. Without silica, both were about twice as far off as predicting no change. Against internal photoemission, the conduction edges of insulators other than silica lay 0.5 eV too low on silicon, on average, and 0.5 eV too high on germanium. Barriers for holes were 0.7 eV too high on average, and Al₂O₃'s and HfO₂'s on silicon 0.9 to 2.3 eV too high. Nine of the alloy channels weren't compared, SiGe among them. The channel's gap, which the barrier for electrons subtracts, is unchecked, as are the density, the permittivity and the bonds.", "properties": {}}, "caveats": ["The potential feels no long-range field, and it sets where the ions near the interface end up, and so the interface's dipole. Melting eight pairs again in r²SCAN moved their mean barriers by up to 0.7 eV, and the standard errors leave that out.", "A stack has a gap if r²SCAN gives it over 0.3 eV at its one k-point. The others are averaged in, and the mean is unsound if they are the majority.", "By our own rule, a cell is partly crystallised if its cations' strongest Bragg peak is over half a perfect crystal's. Glassy ones have 0.15 to 0.4 of it, and some lie between.", "The hybrid's gaps of these glasses can miss those of real films by about 2 eV either way. Silica's is 9.9 eV against a measured 8.9 (Afanas'ev and Stesmans, 2000)."], "this_stack": {"electron_barrier_ev": 4.571, "hole_barrier_ev": 4.224, "r2scan_gap_at_one_k_point_ev": 1.395}, "mean_of_all_stacks": {"electron_barrier_ev": 4.915, "hole_barrier_ev": 3.881, "percent_with_a_gap": 90.0}, "partly_crystallised": false, "strongest_bragg_peak_of_the_cations": 0.134, "mean_atom_of_the_channel_faces": {"bonds_to_insulator_anions": 2.062, "bonds_to_insulator_cations": 0.25, "bonds_along_the_face": 0.0, "share_with_under_four_bonds": 0.062}, "largest_force_left_ev_angstrom": 0.073, "quench_ps": 13.8, "structure_from_learned_potential": {"lattice_angstrom": [[11.782, 0.0, 0.0], [0.0, 11.782, 0.0], [0.0, 0.0, 34.27]], "sites_fractional": [["Ga", 0.9925, 0.001, 0.4341], ["In", 0.298, 0.2765, 0.4322], ["Ga", 0.9955, 0.4661, 0.4388], ["In", 0.2552, 0.7451, 0.4226], ["Ga", 0.5105, 0.0341, 0.4268], ["In", 0.7647, 0.2768, 0.434], ["Ga", 0.5094, 0.5123, 0.4239], ["In", 0.7478, 0.7388, 0.4247], ["As", 0.1237, 0.3688, 0.392], ["As", 0.3858, 0.1329, 0.3818], ["As", 0.1079, 0.8747, 0.389], ["As", 0.3914, 0.6282, 0.3807], ["As", 0.6309, 0.3848, 0.3838], ["As", 0.8814, 0.1274, 0.3914], ["As", 0.6138, 0.8812, 0.3895], ["As", 0.9018, 0.6197, 0.3895], ["Ga", 0.004, 0.2457, 0.3468], ["In", 0.2461, 0.9996, 0.3444], ["Ga", 0.0001, 0.7475, 0.344], ["In", 0.2466, 0.4964, 0.3437], ["Ga", 0.5085, 0.2588, 0.343], ["In", 0.7519, 0.0033, 0.3452], ["Ga", 0.5059, 0.7569, 0.3421], ["In", 0.7625, 0.5106, 0.343], ["As", 0.1151, 0.125, 0.3008], ["As", 0.385, 0.375, 0.3008], ["As", 0.1151, 0.625, 0.3008], ["As", 0.385, 0.875, 0.3008], ["As", 0.6151, 0.125, 0.3008], ["As", 0.885, 0.375, 0.3008], ["As", 0.6151, 0.625, 0.3008], ["As", 0.885, 0.875, 0.3008], ["Ga", 0.0, 0.0, 0.2578], ["In", 0.25, 0.25, 0.2578], ["Ga", 0.0, 0.5, 0.2578], ["In", 0.25, 0.75, 0.2578], ["Ga", 0.5, 0.0, 0.2578], ["In", 0.75, 0.25, 0.2578], ["Ga", 0.5, 0.5, 0.2578], ["In", 0.75, 0.75, 0.2578], ["As", 0.1151, 0.375, 0.2149], ["As", 0.385, 0.125, 0.2149], ["As", 0.1151, 0.875, 0.2149], ["As", 0.385, 0.625, 0.2149], ["As", 0.6151, 0.375, 0.2149], ["As", 0.885, 0.125, 0.2149], ["As", 0.6151, 0.875, 0.2149], ["As", 0.885, 0.625, 0.2149], ["Ga", 0.0, 0.25, 0.1719], ["In", 0.25, 0.0, 0.1719], ["Ga", 0.0, 0.75, 0.1719], ["In", 0.25, 0.5, 0.1719], ["Ga", 0.5, 0.25, 0.1719], ["In", 0.75, 0.0, 0.1719], ["Ga", 0.5, 0.75, 0.1719], ["In", 0.75, 0.5, 0.1719], ["As", 0.1151, 0.125, 0.1289], ["As", 0.385, 0.375, 0.1289], ["As", 0.1151, 0.625, 0.1289], ["As", 0.385, 0.875, 0.1289], ["As", 0.6151, 0.125, 0.1289], ["As", 0.885, 0.375, 0.1289], ["As", 0.6151, 0.625, 0.1289], ["As", 0.885, 0.875, 0.1289], ["Ga", 0.9929, 0.0007, 0.0852], ["In", 0.2445, 0.2607, 0.0875], ["Ga", 0.0006, 0.5003, 0.0865], ["In", 0.2514, 0.7423, 0.0863], ["Ga", 0.5016, 0.002, 0.0889], ["In", 0.7499, 0.2539, 0.087], ["Ga", 0.5114, 0.4953, 0.0837], ["In", 0.7419, 0.7564, 0.0859], ["As", 0.1324, 0.3949, 0.0403], ["As", 0.3901, 0.1355, 0.0502], ["As", 0.0968, 0.8515, 0.0452], ["As", 0.381, 0.6313, 0.0379], ["As", 0.6182, 0.3642, 0.042], ["As", 0.892, 0.139, 0.043], ["As", 0.6026, 0.8849, 0.0419], ["As", 0.8792, 0.6243, 0.0474], ["Ga", 0.0511, 0.241, 0.0035], ["In", 0.2481, 0.9913, 0.024], ["Ga", 0.994, 0.7206, 0.9986], ["In", 0.2345, 0.5417, 0.9873], ["Ga", 0.4729, 0.215, 0.9898], ["In", 0.729, 0.0321, 0.0067], ["Ga", 0.4535, 0.7938, 0.9987], ["In", 0.7738, 0.4814, 0.0029], ["Si", 0.9401, 0.708, 0.7788], ["Si", 0.052, 0.605, 0.8532], ["O", 0.4235, 0.6017, 0.7194], ["Si", 0.9439, 0.1185, 0.6782], ["Si", 0.3257, 0.6711, 0.7418], ["Si", 0.2831, 0.319, 0.6219], ["O", 0.806, 0.7208, 0.7672], ["Si", 0.5904, 0.6398, 0.9401], ["O", 0.6372, 0.0318, 0.8101], ["Al", 0.5289, 0.2708, 0.4666], ["Si", 0.3802, 0.4371, 0.8436], ["Si", 0.7399, 0.5084, 0.5576], ["O", 0.3099, 0.5222, 0.8706], ["O", 0.6591, 0.5223, 0.5955], ["O", 0.0671, 0.5878, 0.9739], ["O", 0.7614, 0.0646, 0.7463], ["O", 0.2139, 0.181, 0.7336], ["O", 0.9523, 0.8107, 0.5471], ["Si", 0.1929, 0.4839, 0.7889], ["O", 0.8028, 0.1849, 0.5255], ["O", 0.299, 0.3204, 0.6695], ["O", 0.9236, 0.7184, 0.951], ["Si", 0.4894, 0.9941, 0.5826], ["Si", 0.9591, 0.5865, 0.9399], ["Si", 0.1126, 0.1055, 0.9485], ["O", 0.3962, 0.9087, 0.5991], ["Si", 0.7554, 0.0748, 0.7923], ["O", 0.4231, 0.9779, 0.7701], ["Si", 0.1893, 0.5019, 0.5754], ["Si", 0.6699, 0.8274, 0.5522], ["O", 0.6571, 0.2227, 0.7038], ["O", 0.9247, 0.4323, 0.7137], ["Si", 0.1673, 0.0392, 0.6415], ["O", 0.4052, 0.2097, 0.4853], ["O", 0.1024, 0.7155, 0.5046], ["O", 0.7036, 0.6869, 0.9194], ["Si", 0.5182, 0.2312, 0.5972], ["Si", 0.5542, 0.4366, 0.9497], ["Si", 0.3501, 0.8755, 0.7935], ["O", 0.5996, 0.921, 0.5747], ["O", 0.9954, 0.0535, 0.9327], ["O", 0.2853, 0.6492, 0.4692], ["O", 0.1186, 0.0727, 0.4538], ["O", 0.2524, 0.0953, 0.514], ["O", 0.981, 0.4322, 0.6289], ["O", 0.6026, 0.6427, 0.787], ["Si", 0.0389, 0.3301, 0.5987], ["O", 0.5645, 0.181, 0.907], ["O", 0.9102, 0.0202, 0.554], ["Si", 0.4523, 0.8408, 0.8772], ["Si", 0.7048, 0.0905, 0.7044], ["Si", 0.0305, 0.5099, 0.7237], ["O", 0.3858, 0.764, 0.7707], ["O", 0.3492, 0.9073, 0.979], ["O", 0.8012, 0.9675, 0.9585], ["Si", 0.3021, 0.2073, 0.6974], ["O", 0.4429, 0.1308, 0.8438], ["O", 0.7476, 0.7678, 0.5842], ["O", 0.1061, 0.506, 0.8254], ["Si", 0.6213, 0.5416, 0.8174], ["Si", 0.0832, 0.9126, 0.8026], ["Si", 0.6349, 0.4474, 0.634], ["O", 0.3693, 0.7355, 0.8801], ["O", 0.6523, 0.6169, 0.7167], ["Si", 0.1803, 0.6046, 0.4951], ["Si", 0.6665, 0.2167, 0.936], ["O", 0.9509, 0.2368, 0.5824], ["O", 0.8488, 0.9874, 0.8092], ["O", 0.1238, 0.0912, 0.9969], ["O", 0.1863, 0.9588, 0.7232], ["O", 0.4497, 0.0524, 0.5416], ["O", 0.8144, 0.0706, 0.6759], ["O", 0.2525, 0.5991, 0.7727], ["Si", 0.2756, 0.6393, 0.8913], ["Si", 0.8779, 0.9214, 0.8491], ["Si", 0.1251, 0.0745, 0.7401], ["O", 0.6567, 0.3122, 0.4886], ["O", 0.5729, 0.2554, 0.7733], ["O", 0.2168, 0.0305, 0.9301], ["Si", 0.2619, 0.8716, 0.6965], ["O", 0.9169, 0.9405, 0.4768], ["Si", 0.3498, 0.0019, 0.9419], ["Al", 0.8764, 0.7027, 0.5825], ["O", 0.2339, 0.5568, 0.5358], ["Si", 0.6998, 0.7292, 0.8737], ["O", 0.1761, 0.7988, 0.572], ["O", 0.8799, 0.3864, 0.4567], ["O", 0.5232, 0.5342, 0.9171], ["O", 0.455, 0.3627, 0.9692], ["O", 0.0036, 0.105, 0.7211], ["O", 0.0124, 0.8265, 0.7746], ["O", 0.5771, 0.6214, 0.4547], ["O", 0.0363, 0.1592, 0.5175], ["Si", 0.5487, 0.2766, 0.7267], ["O", 0.6887, 0.6073, 0.8521], ["O", 0.0348, 0.0498, 0.6511], ["Si", 0.7023, 0.2779, 0.5322], ["O", 0.6621, 0.3555, 0.9394], ["O", 0.3805, 0.251, 0.5982], ["Si", 0.859, 0.0483, 0.9269], ["O", 0.7686, 0.6949, 0.4805], ["O", 0.1246, 0.4392, 0.7503], ["O", 0.6167, 0.5461, 0.9763], ["O", 0.1518, 0.2705, 0.6174], ["O", 0.296, 0.4055, 0.8067], ["O", 0.8724, 0.4896, 0.9543], ["O", 0.7754, 0.2105, 0.8024], ["Si", 0.0314, 0.5706, 0.6368], ["O", 0.5444, 0.5232, 0.6587], ["O", 0.7688, 0.3745, 0.5554], ["O", 0.0768, 0.5601, 0.6814], ["O", 0.1073, 0.9377, 0.5165], ["O", 0.3947, 0.8918, 0.6972], ["Si", 0.9251, 0.1543, 0.5454], ["O", 0.2427, 0.7416, 0.7121], ["O", 0.4174, 0.992, 0.4678], ["O", 0.1577, 0.6806, 0.8702], ["O", 0.5965, 0.1593, 0.4405], ["O", 0.2628, 0.1086, 0.6662], ["O", 0.4298, 0.2115, 0.7157], ["O", 0.6259, 0.1662, 0.979], ["O", 0.659, 0.5331, 0.5202], ["O", 0.2874, 0.443, 0.6015], ["O", 0.4218, 0.9406, 0.9077], ["O", 0.1908, 0.0289, 0.5962], ["O", 0.8043, 0.8055, 0.8579], ["O", 0.5285, 0.0997, 0.6105], ["Si", 0.5056, 0.2295, 0.867], ["O", 0.6114, 0.8247, 0.7441], ["O", 0.5836, 0.8063, 0.8729], ["O", 0.5144, 0.7437, 0.9536], ["Si", 0.5414, 0.5407, 0.7051], ["O", 0.7945, 0.1737, 0.9287], ["O", 0.5862, 0.2428, 0.5552], ["O", 0.4129, 0.3304, 0.8718], ["O", 0.2747, 0.6231, 0.9374], ["O", 0.102, 0.5138, 0.4731], ["O", 0.9383, 0.2461, 0.6638], ["O", 0.9396, 0.666, 0.6272], ["O", 0.7498, 0.8966, 0.5215], ["O", 0.9893, 0.5646, 0.8938], ["O", 0.8563, 0.577, 0.5578], ["Al", 0.5148, 0.9198, 0.7243], ["O", 0.1326, 0.5903, 0.6058], ["O", 0.6965, 0.4345, 0.8008], ["O", 0.396, 0.1195, 0.9574], ["O", 0.0953, 0.041, 0.7851], ["O", 0.6154, 0.2857, 0.8469], ["Al", 0.2539, 0.8939, 0.5986], ["O", 0.2191, 0.8771, 0.8063], ["O", 0.8412, 0.0053, 0.8833], ["Si", 0.1263, 0.0664, 0.5008], ["O", 0.9974, 0.6186, 0.7499], ["Al", 0.4955, 0.0321, 0.8127], ["O", 0.5417, 0.4129, 0.7234], ["Si", 0.3836, 0.0805, 0.5022], ["Si", 0.0929, 0.8148, 0.5361], ["Si", 0.6725, 0.7068, 0.7526], ["O", 0.2087, 0.8978, 0.652], ["Si", 0.8822, 0.921, 0.5222], ["O", 0.091, 0.4093, 0.5644], ["Al", 0.8812, 0.3784, 0.6697], ["O", 0.7495, 0.4218, 0.6569], ["O", 0.4441, 0.3841, 0.4469], ["Si", 0.6469, 0.6479, 0.4953], ["O", 0.5957, 0.0138, 0.6984], ["O", 0.4962, 0.4954, 0.8285], ["Si", 0.6697, 0.2989, 0.8043], ["O", 0.5736, 0.3249, 0.6254], ["O", 0.5925, 0.7432, 0.5249], ["O", 0.4269, 0.9004, 0.8338], ["O", 0.0942, 0.243, 0.9507], ["O", 0.0164, 0.9061, 0.8447], ["O", 0.9622, 0.6682, 0.8243]]}, "structure_after_r2scan": {"lattice_angstrom": [[11.782, 0.0, 0.0], [0.0, 11.782, 0.0], [0.0, 0.0, 34.27]], "sites_fractional": [["Ga", 0.9866, 0.9861, 0.4289], ["In", 0.2842, 0.269, 0.4289], ["Ga", 0.9732, 0.4627, 0.4362], ["In", 0.2568, 0.7353, 0.4232], ["Ga", 0.5028, 0.0226, 0.4233], ["In", 0.7475, 0.2588, 0.432], ["Ga", 0.4962, 0.5006, 0.4234], ["In", 0.7776, 0.7754, 0.4334], ["As", 0.114, 0.3677, 0.3912], ["As", 0.3804, 0.13, 0.3796], ["As", 0.1097, 0.864, 0.388], ["As", 0.3907, 0.6248, 0.3791], ["As", 0.6236, 0.3798, 0.3833], ["As", 0.8777, 0.1212, 0.3896], ["As", 0.6169, 0.8741, 0.3907], ["As", 0.8956, 0.6276, 0.3915], ["Ga", 0.0008, 0.2442, 0.346], ["In", 0.2423, 0.995, 0.344], ["Ga", 0.9972, 0.7423, 0.3435], ["In", 0.2426, 0.4934, 0.344], ["Ga", 0.5054, 0.2563, 0.3423], ["In", 0.7469, 0.9984, 0.3447], ["Ga", 0.5073, 0.7547, 0.3422], ["In", 0.7592, 0.5106, 0.345], ["As", 0.1151, 0.125, 0.3008], ["As", 0.385, 0.375, 0.3008], ["As", 0.1151, 0.625, 0.3008], ["As", 0.385, 0.875, 0.3008], ["As", 0.6151, 0.125, 0.3008], ["As", 0.885, 0.375, 0.3008], ["As", 0.6151, 0.625, 0.3008], ["As", 0.885, 0.875, 0.3008], ["Ga", 0.0, 0.0, 0.2578], ["In", 0.25, 0.25, 0.2578], ["Ga", 0.0, 0.5, 0.2578], ["In", 0.25, 0.75, 0.2578], ["Ga", 0.5, 0.0, 0.2578], ["In", 0.75, 0.25, 0.2578], ["Ga", 0.5, 0.5, 0.2578], ["In", 0.75, 0.75, 0.2578], ["As", 0.1151, 0.375, 0.2149], ["As", 0.385, 0.125, 0.2149], ["As", 0.1151, 0.875, 0.2149], ["As", 0.385, 0.625, 0.2149], ["As", 0.6151, 0.375, 0.2149], ["As", 0.885, 0.125, 0.2149], ["As", 0.6151, 0.875, 0.2149], ["As", 0.885, 0.625, 0.2149], ["Ga", 0.0, 0.25, 0.1719], ["In", 0.25, 0.0, 0.1719], ["Ga", 0.0, 0.75, 0.1719], ["In", 0.25, 0.5, 0.1719], ["Ga", 0.5, 0.25, 0.1719], ["In", 0.75, 0.0, 0.1719], ["Ga", 0.5, 0.75, 0.1719], ["In", 0.75, 0.5, 0.1719], ["As", 0.1151, 0.125, 0.1289], ["As", 0.385, 0.375, 0.1289], ["As", 0.1151, 0.625, 0.1289], ["As", 0.385, 0.875, 0.1289], ["As", 0.6151, 0.125, 0.1289], ["As", 0.885, 0.375, 0.1289], ["As", 0.6151, 0.625, 0.1289], ["As", 0.885, 0.875, 0.1289], ["Ga", 0.9921, 0.0001, 0.0843], ["In", 0.2434, 0.2615, 0.0866], ["Ga", 0.9993, 0.501, 0.0859], ["In", 0.2502, 0.742, 0.0855], ["Ga", 0.5007, 0.0021, 0.0881], ["In", 0.7498, 0.2532, 0.0864], ["Ga", 0.5096, 0.4958, 0.0834], ["In", 0.7406, 0.7572, 0.0855], ["As", 0.1275, 0.3928, 0.0385], ["As", 0.3877, 0.1342, 0.0485], ["As", 0.0903, 0.8466, 0.0438], ["As", 0.3765, 0.6273, 0.0362], ["As", 0.6117, 0.3609, 0.0417], ["As", 0.887, 0.1353, 0.0408], ["As", 0.5974, 0.881, 0.0407], ["As", 0.8746, 0.6223, 0.0462], ["Ga", 0.045, 0.2374, 0.0022], ["In", 0.2437, 0.9874, 0.0238], ["Ga", 0.9866, 0.7162, 0.9958], ["In", 0.227, 0.5385, 0.985], ["Ga", 0.4617, 0.2072, 0.9865], ["In", 0.7215, 0.0287, 0.0048], ["Ga", 0.4468, 0.7906, 0.9973], ["In", 0.7659, 0.4781, 0.0022], ["Si", 0.9233, 0.6956, 0.776], ["Si", 0.0377, 0.5965, 0.8508], ["O", 0.4077, 0.59, 0.716], ["Si", 0.9278, 0.1034, 0.6743], ["Si", 0.3105, 0.6596, 0.7387], ["Si", 0.2669, 0.3033, 0.6179], ["O", 0.7892, 0.7084, 0.7643], ["Si", 0.5797, 0.6337, 0.9382], ["O", 0.6205, 0.022, 0.8054], ["Al", 0.5131, 0.2567, 0.4653], ["Si", 0.3648, 0.4284, 0.8421], ["Si", 0.7271, 0.4929, 0.5555], ["O", 0.2947, 0.5126, 0.8695], ["O", 0.6482, 0.5078, 0.5938], ["O", 0.0569, 0.5809, 0.9718], ["O", 0.7478, 0.0523, 0.7427], ["O", 0.1973, 0.1672, 0.7291], ["O", 0.9394, 0.7895, 0.5416], ["Si", 0.1779, 0.4739, 0.7867], ["O", 0.7901, 0.1728, 0.5211], ["O", 0.2835, 0.3061, 0.6654], ["O", 0.9141, 0.7124, 0.9484], ["Si", 0.4783, 0.9793, 0.5783], ["Si", 0.9488, 0.5799, 0.938], ["Si", 0.1005, 0.0972, 0.9485], ["O", 0.3826, 0.8939, 0.5929], ["Si", 0.7396, 0.0659, 0.7888], ["O", 0.4074, 0.9671, 0.7668], ["Si", 0.1704, 0.4863, 0.5722], ["Si", 0.6578, 0.8123, 0.5494], ["O", 0.6409, 0.2098, 0.7009], ["O", 0.91, 0.4161, 0.7111], ["Si", 0.1518, 0.0248, 0.6376], ["O", 0.3883, 0.1912, 0.4822], ["O", 0.1027, 0.7107, 0.4968], ["O", 0.6913, 0.6801, 0.9163], ["Si", 0.5027, 0.2166, 0.5942], ["Si", 0.5456, 0.4308, 0.948], ["Si", 0.3354, 0.8643, 0.7903], ["O", 0.5918, 0.9095, 0.5719], ["O", 0.9806, 0.043, 0.9359], ["O", 0.259, 0.6031, 0.4601], ["O", 0.104, 0.0631, 0.4516], ["O", 0.2414, 0.0614, 0.5119], ["O", 0.9647, 0.4169, 0.6264], ["O", 0.5838, 0.6318, 0.7835], ["Si", 0.0214, 0.3139, 0.5962], ["O", 0.5533, 0.1739, 0.9045], ["O", 0.8939, 0.0037, 0.5471], ["Si", 0.4369, 0.8329, 0.8744], ["Si", 0.6892, 0.0779, 0.7012], ["Si", 0.0144, 0.4953, 0.7217], ["O", 0.371, 0.7529, 0.7674], ["O", 0.3417, 0.9039, 0.9777], ["O", 0.779, 0.9604, 0.9547], ["Si", 0.2867, 0.1929, 0.6934], ["O", 0.4298, 0.1206, 0.8415], ["O", 0.7376, 0.7545, 0.581], ["O", 0.091, 0.4974, 0.8228], ["Si", 0.6048, 0.5337, 0.8149], ["Si", 0.068, 0.9001, 0.7988], ["Si", 0.6195, 0.4324, 0.6317], ["O", 0.3561, 0.726, 0.876], ["O", 0.6367, 0.6031, 0.7137], ["Si", 0.1588, 0.5838, 0.4911], ["Si", 0.6554, 0.2101, 0.9335], ["O", 0.9346, 0.2188, 0.5797], ["O", 0.8333, 0.9813, 0.8069], ["O", 0.1201, 0.0882, 0.9966], ["O", 0.1681, 0.9457, 0.7184], ["O", 0.4447, 0.0359, 0.5364], ["O", 0.7975, 0.0578, 0.6719], ["O", 0.2365, 0.5885, 0.7695], ["Si", 0.2613, 0.6324, 0.8886], ["Si", 0.8653, 0.9155, 0.8466], ["Si", 0.1084, 0.061, 0.7361], ["O", 0.6405, 0.3014, 0.4869], ["O", 0.5546, 0.2458, 0.7702], ["O", 0.2023, 0.0209, 0.929], ["Si", 0.2463, 0.8588, 0.6928], ["O", 0.8936, 0.9053, 0.4681], ["Si", 0.3365, 0.9947, 0.9398], ["Al", 0.8634, 0.6853, 0.5803], ["O", 0.2126, 0.5449, 0.5329], ["Si", 0.6853, 0.7236, 0.8709], ["O", 0.1625, 0.7878, 0.5666], ["O", 0.8617, 0.3734, 0.4508], ["O", 0.5114, 0.5282, 0.9156], ["O", 0.4463, 0.3571, 0.9676], ["O", 0.9868, 0.0906, 0.717], ["O", 0.9964, 0.8137, 0.7709], ["O", 0.5372, 0.6061, 0.4586], ["O", 0.026, 0.147, 0.5156], ["Si", 0.532, 0.264, 0.7235], ["O", 0.674, 0.6028, 0.8485], ["O", 0.019, 0.0347, 0.6471], ["Si", 0.6881, 0.2643, 0.5296], ["O", 0.6514, 0.3489, 0.9365], ["O", 0.3646, 0.2353, 0.5943], ["Si", 0.8465, 0.0412, 0.9254], ["O", 0.748, 0.6691, 0.477], ["O", 0.1092, 0.4268, 0.7485], ["O", 0.6093, 0.5402, 0.9742], ["O", 0.1356, 0.2544, 0.614], ["O", 0.2818, 0.3973, 0.8048], ["O", 0.8614, 0.484, 0.9527], ["O", 0.7582, 0.2023, 0.7979], ["Si", 0.0158, 0.5544, 0.6347], ["O", 0.5289, 0.5105, 0.6555], ["O", 0.7557, 0.3587, 0.5534], ["O", 0.0614, 0.5443, 0.6792], ["O", 0.0747, 0.9248, 0.5111], ["O", 0.3785, 0.8817, 0.694], ["Si", 0.9108, 0.1397, 0.5417], ["O", 0.2282, 0.7292, 0.7084], ["O", 0.4045, 0.9746, 0.4626], ["O", 0.1442, 0.6728, 0.8666], ["O", 0.5868, 0.1469, 0.4398], ["O", 0.2479, 0.0944, 0.6619], ["O", 0.4139, 0.1977, 0.7119], ["O", 0.6149, 0.1599, 0.9765], ["O", 0.6445, 0.5185, 0.5191], ["O", 0.2707, 0.4264, 0.597], ["O", 0.405, 0.9321, 0.9049], ["O", 0.1747, 0.0144, 0.5922], ["O", 0.7893, 0.8013, 0.8556], ["O", 0.5123, 0.0846, 0.6071], ["Si", 0.4917, 0.2201, 0.8647], ["O", 0.5952, 0.8118, 0.7399], ["O", 0.5689, 0.8005, 0.8701], ["O", 0.5048, 0.7382, 0.952], ["Si", 0.5253, 0.5282, 0.702], ["O", 0.7835, 0.1675, 0.9262], ["O", 0.5732, 0.2271, 0.5528], ["O", 0.3982, 0.3204, 0.8694], ["O", 0.2606, 0.6226, 0.9349], ["O", 0.0638, 0.4978, 0.4767], ["O", 0.9239, 0.2314, 0.6599], ["O", 0.9249, 0.6508, 0.6251], ["O", 0.7379, 0.8756, 0.5166], ["O", 0.9772, 0.5571, 0.8918], ["O", 0.8444, 0.5601, 0.5557], ["Al", 0.4987, 0.9083, 0.7213], ["O", 0.1161, 0.574, 0.6034], ["O", 0.6785, 0.4262, 0.7978], ["O", 0.3833, 0.1142, 0.9537], ["O", 0.0797, 0.0281, 0.781], ["O", 0.6, 0.2759, 0.8437], ["Al", 0.2401, 0.8809, 0.5944], ["O", 0.2039, 0.8649, 0.8021], ["O", 0.8382, 0.0019, 0.881], ["Si", 0.113, 0.0527, 0.4983], ["O", 0.9789, 0.6046, 0.7472], ["Al", 0.4792, 0.0231, 0.8095], ["O", 0.5241, 0.4, 0.7196], ["Si", 0.3721, 0.0603, 0.498], ["Si", 0.0795, 0.8003, 0.5309], ["Si", 0.656, 0.6943, 0.7494], ["O", 0.1953, 0.8836, 0.6477], ["Si", 0.8708, 0.8997, 0.5169], ["O", 0.0722, 0.3933, 0.5616], ["Al", 0.8654, 0.3626, 0.6673], ["O", 0.7328, 0.4039, 0.655], ["O", 0.4305, 0.3684, 0.4439], ["Si", 0.6253, 0.6313, 0.4933], ["O", 0.5801, 0.0013, 0.6951], ["O", 0.4806, 0.4879, 0.8271], ["Si", 0.6523, 0.2903, 0.8009], ["O", 0.5561, 0.3113, 0.6225], ["O", 0.5774, 0.7298, 0.5233], ["O", 0.4112, 0.8912, 0.8306], ["O", 0.0826, 0.2348, 0.949], ["O", 0.0026, 0.8954, 0.8408], ["O", 0.9465, 0.6582, 0.8217]]}, "definitions": "The barrier for holes is the channel's valence edge less the insulator's, and that for electrons is the insulator's conduction edge less the channel's. By our own rule, the glass's valence edge passes over one filled level for every 20 anions, which in oxides usually puts it 0.2 to 0.7 eV under the highest, and with nitrogen can put it further. Its conduction edge passes over up to as many empty levels that are spread over fewer than ten atoms.", "run_times": ["r²SCAN and HSE06 on the channel's crystal in our DFT code (8 atoms): 279 s on 16 vCPUs (AMD EPYC).", "melt, quench and vibrations of the glass with PET-MAD, 6 runs (118 atoms): 2,426 to 2,746 s each on 4 vCPUs (AMD EPYC).", "r²SCAN relaxation of the glass in our DFT code, 6 runs (118 atoms): 82 to 181 s each on 16 vCPUs (AMD EPYC, Intel Xeon).", "levels of the glass in our DFT code, once with HSE06 and twice with dielectric-dependent PBE0, 6 runs (118 atoms): 219 to 574 s each on 16 vCPUs (AMD EPYC, Intel Xeon).", "melt and quench of the insulator on the channel with PET-MAD, 10 runs (262 atoms): 736 to 3,142 s each on 16 vCPUs (AMD EPYC, Intel Xeon).", "r²SCAN relaxation of the stack in our DFT code, 10 runs (262 atoms): 263 to 1,569 s each on 16 vCPUs (AMD EPYC, Intel Xeon)."]}